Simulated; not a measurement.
{"formula": "Rb3Cu2HgCl9", "space_group": "P-3m1", "property": "band gap", "method": {"name": "HSE06, without phonons or spin–orbit coupling", "program": "dft", "known_error": "In our tests on 44 magnetic insulators of 3d metals, HSE06 missed the measured gap, mostly an edge of absorption, by 0.7 eV on average, and was usually too wide."}, "notes": ["Whether the gap is direct is judged in the zone of the magnetic cell, which is twice as large as the crystal's primitive cell and folds its bands.", "HSE06 with spin–orbit coupling isn't set up here for magnets.", "Spin–orbit coupling, which is left out, may change this gap.", "The remaining notes are on the crystal's structure and ground state.", "r²SCAN binds monovalent Cu in halides too weakly against divalent Cu and the metal, by 0.3 to 0.5 eV for each Cu atom in our tests against measurement. So it makes the real CuCl, CuBr and CuI unstable, and halides with less Cu too stable.", "Without a U, r²SCAN+rVV10 can turn an insulating oxide or halide with moments into a metal.", "r²SCAN+rVV10 can give a metal moments that are too large, or that the real one lacks, and can choose the wrong order."], "caution": "The crystal's structure or ground state is in some doubt; see the notes after the results.", "structure": {"cell": {"a": 6.994, "c": 8.606}, "sites": [["Rb", "1a", 0, 0, 0], ["Rb", "2d", "1/3", "2/3", 0.3322], ["Cu", "2d", "1/3", "2/3", 0.8464], ["Hg", "1b", 0, 0, 0.5], ["Cl", "3e", 0.5, 0, 0], ["Cl", "6i", 0.1738, 0.8262, 0.6797]], "relaxed_in": "r²SCAN+rVV10", "starting_structure": "a calculated one from the Alexandria database"}, "values": {"band_gap_eV": 0.37, "gap_type": "indirect, but nearly direct", "least_direct_gap_eV": 0.38, "band_gap_with_spin_orbit_eV": null, "sizes_of_the_largest_moments_within_atomic_spheres_μB": {"Cu": 0.67}}, "ground_state": {"method": "r²SCAN+rVV10", "program": "dft", "energy_above_hull_meV_per_atom": 28, "band_gap_eV": 0.0, "band_gap_with_spin_orbit_eV": 0.0, "magnetic_order": "antiferromagnetic"}, "notes_on_the_results": {"notes": ["The remaining notes are on the crystal's structure and ground state.", "In its magnetic order, a distortion strains the crystal by up to 0.7% and shifts atoms by up to 0.05 Å, which is averaged out in the structure that is given.", "The ground state's Fermi level lies about 0.6 eV below a gap of about 0.7 eV, with 4 holes between them for every 30 atoms."]}, "run_times": {"this_property": ["HSE06 single point with band energies, 4 runs (30 atoms, 18 k-points, spin-polarised): from 2.9 min (bands at 6 k-points) to 4.7 min (bands at 10 k-points) on 32 vCPUs (Intel Xeon), summing to 14 min.", "PBEsol+U single point (30 atoms, 4 k-points, spin-polarised): 26 s on 4 vCPUs (Intel Xeon).", "HSE06 single point (30 atoms, 18 k-points, spin-polarised): 90 s on 32 vCPUs (Intel Xeon).", "Together these used 8.2 vCPU-hours."]}}